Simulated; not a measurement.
{"formula": "Ce4AmN5", "space_group": "I4/mmm", "property": "optical response and colour of a metal", "method": {"name": "r²SCAN", "program": "dft", "known_error": "In our tests on 21 metals, its reflectance near 633 nm missed the measured one by 4 percentage points in the median, but by 19 to 28 in copper, TiN and AuAl₂, and in an earlier test by 38 in VN."}, "notes": ["The spectrum is that of independent particles, without local fields or spin–orbit coupling. The free electrons' damping isn't calculated, but taken as 0.1 eV. The transitions between bands are smeared by 0.1 eV, and their lifetimes, which would smooth peaks and dips, are left out.", "A reflectance is a flat surface's at normal incidence, and the colour is that of its mirror reflection in daylight. They and ε are means over polarisations. The film is free-standing and has that mean ε, and the sunlight is AM1.5G. The sphere is far smaller than the wavelength, and a value for a range is a mean over photon energy. The dip is the lowest clear local minimum from 390 to 750 nm, and its place is only rough.", "These are the figures of the magnetic order that is given, and can change much with that order. The plasma energy and colour can be far off if the moments are false. Correlation, which makes the electrons of a narrow f band heavier, is left out, so the real plasma energies are probably lower. r²SCAN misplaces the f levels of Ce and Am, so the transitions from or to them are unreliable.", "The lowest plasmon is taken as the first energy at which ε₁ rises through zero with an ε₂ under 2, or under 5 if that zero is sharp. The strongest peak of energy loss can lie far higher. Over 8 eV ε₁ often grazes zero, so the plasmon can be many eV wide, and another zero could have counted. Its energy hasn't been tested against measurement.", "The remaining notes are on the crystal's structure and ground state.", "Nearly all the compounds of Am from which the hull is built are copies of like elements' compounds, so a missing competing phase is likelier than usual.", "r²SCAN leaves the 4f electron of trivalent Ce at the Fermi level, which can make an insulator a metal. A partly filled 4f shell has several states in r²SCAN, and a calculation can end in one that is up to 0.1 eV per atom above the lowest.", "A partly filled 5f shell has several states in r²SCAN, and a calculation can end in one that is up to 0.1 eV per atom above the lowest, with another gap and another ranking of the magnetic orders. In our tests, r²SCAN's volumes for metals with moments on americium ran from 4 to 15% too large. In our tests against measurement, r²SCAN bound trivalent americium too weakly, by about 0.8 eV for each Am atom, and tetravalent by 0.4. So it can make americium divalent where it really isn't.", "The ground state's moments on americium are the spins alone, without the orbital moments that spin–orbit coupling brings. In trivalent americium, the usual kind, the orbital moment cancels the spin, so americium may really have no moment.", "DFT can miss strong correlation in the 5f bands of americium, so the real states at the Fermi level may be quite different.", "r²SCAN can give a metal moments that are too large, or that the real one lacks, and can choose the wrong order."], "caution": "The crystal's structure or ground state is in some doubt; see the notes after the results.", "values": {"unscreened_plasma_energy_of_free_electrons_eV": 2.42, "least_unscreened_plasma_energy_over_polarisations_eV": 1.7, "polarisation_of_plasmon_and_onset": "across c", "lowest_plasmon_eV": 12.96, "interband_onset_eV": null, "reflectance_percent": {"450 nm": 33, "550 nm": 30, "633 nm": 25, "650 nm": 24}, "permittivity_at_633_nm": {"ε1": 6.6, "ε2": 4.6}, "dip_in_reflectance": {"wavelength_nm": 690, "reflectance_percent": 23}, "interband_ε2": {"0.5 eV": 25, "0.75 eV": 15, "1 eV": 12, "1.25 eV": 9.9, "1.5 eV": 7.0, "2 eV": 4.9, "3 eV": 7.8, "5 eV": 4.8}, "colour_CIELAB": {"L*": 61, "a*": -1, "b*": -4, "C*": 4}, "sunlight_absorbed_by_an_opaque_piece_percent": 64, "daylight_through_a_10_nm_film_percent": 51, "width_of_hyperbolic_range_eV": 0.0, "absorption_of_a_small_sphere_in_water_um2_per_um3": {"400 to 700 nm": 12, "700 to 1350 nm": 12}, "mean_interband_ε2_from_800_to_2500_nm": 13}, "structure": {"cell": {"a": 3.581, "c": 25.331}, "sites": [["Ce", "4e", 0, 0, 0.1995], ["Ce", "4e", 0, 0, 0.4015], ["Am", "2a", 0, 0, 0], ["N", "2b", 0, 0, 0.5], ["N", "4e", 0, 0, 0.1011], ["N", "4e", 0, 0, 0.3008]], "relaxed_in": "r²SCAN", "starting_structure": "a guess, made by putting other elements into another crystal's structure, with its cell estimated from like compounds, by learned potentials and a fit to DFT's volumes"}, "ground_state": {"method": "r²SCAN", "program": "dft", "energy_above_hull_meV_per_atom": 2, "magnetic_order": "ferromagnetic", "kind_of_order_is_decided_in_this_method": false}, "notes_on_the_results": {"notes": ["The free electrons' plasma energy is 2.42 eV (2.7 across c and 1.7 along c). The plasmon is given for light polarised across c, where the crystal conducts best. That polarisation's ε₁ first rises through zero at 1.07 eV, but with an ε₂ of 11 that is too damped to count as a plasmon. The lowest zero that is sharp, or has little loss, is the plasmon at 12.96 eV.", "Up to 8 eV, the mean ε₂ of the transitions between bands has a local peak of 8.6 at 4.2 eV. For light polarised across c, the ε₂ of the transitions between bands is already over 1 at 0.3 eV, the lowest energy that is looked at, so no onset is given. A clear window, in which it stays under 1 just above the plasmon, is looked for only where the plasmon lies under 5 eV.", "At 633 nm, depending on the polarisation, it reflects 26% across c and 23% along c, a contrast of 3 points.", "Between 0.5 and 5 eV, a small sphere of it in water absorbs with its most prominent peak at 1.51 eV, where its cross-section for each volume is 15 μm² per μm³ and ε is 0.78 + 6.7i for the polarisation that absorbs most. By 5 eV that cross-section has risen further, to 67. The sphere's plasmon needs ε₁ near −3.5 and a small ε₂.", "From 1.23 eV to 1.45 eV, ε₁ is negative for one polarisation and positive for another, and that is the widest of several such stretches. But to count as hyperbolic it has to be larger in size than ε₂ in both, and no such range is 0.05 eV wide. Within that stretch it comes nearest at 1.36 eV, where ε is 2.3 + 9.1i across c and −0.61 + 9.8i along c.", "The remaining notes are on the crystal's structure and ground state.", "The magnetic order is undecided, since the lowest states are too close to rank with confidence."]}, "run_times": {"this_property": ["r²SCAN single point with independent-particle optics (10 atoms, 1,600 k-points, 109 empty bands, k·p interpolation between the k-points, spin-polarised): 45 min on 16 vCPUs (Intel Xeon)."]}}